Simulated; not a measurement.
{"formula": "TiVW4", "space_group": "C2/m", "property": "magnetic moments under pressure", "method": {"name": "r²SCAN, from cells of slightly less and more volume with the shape and atoms relaxed, at 0 K", "program": "dft", "known_error": "In our tests of r²SCAN on three strongly magnetic metals, the net moment's fall with pressure was within 12% of the measured one in two of them, but three times too small in YFe₂, and in 29 crystals whose d ln m/d ln V was 1 or more, another meta-GGA found no magnetic order in half, and typically differed by a factor of two in the rest."}, "notes": ["The values leave out spin–orbit coupling."], "caution": "Some of these results are doubtful; see the notes after them.", "values": {"log_moment_slope_with_log_volume": 31.3, "hydrostatic_bulk_modulus_GPa": 236}, "structure": {"cell": {"a": 9.427, "b": 4.419, "c": 5.466, "beta": 125.42}, "sites": [["Ti", "2a", 0, 0, 0], ["V", "2c", 0, 0, 0.5], ["W", "4i", 0.3294, 0, 0.6589], ["W", "4i", 0.3369, 0, 0.1661]], "relaxed_in": "r²SCAN", "starting_structure": "a calculated one from the Alexandria database"}, "ground_state": {"method": "r²SCAN", "program": "dft", "energy_above_hull_meV_per_atom": 13, "magnetic_order": "ferromagnetic", "kind_of_order_is_decided_in_this_method": false}, "notes_on_the_results": {"notes": ["With 2% less and more volume (steps of 0.02 in ln V), and the shape and atoms relaxed, in the same magnetic order, the pressure changes by +4.91 and −4.52 GPa, which is a bulk modulus of 236 GPa. Each 1% of volume changes a by 0.32%, b by 0.41% and c by 0.23%, and the angles too.", "The integral of the spin density's size, which is 0.14 μB per atom, changes by −78.19% when squeezed and by +47.15% when stretched, so d ln m/d ln V is 31.34. The net moment changes by −0.494 and +0.282 μB per formula unit.", "Its elastic constants didn't settle whether the structure is mechanically stable, and these results are for it with its symmetry kept.", "The remaining notes are on the crystal's structure and ground state.", "The magnetic order is undecided, since the lowest states are too close to rank with confidence. DFT often gives a metal weak moments that the real one lacks, so this one's may not be real."]}, "run_times": {"this_property": ["r²SCAN relaxation in a fixed cell, 11 runs (6 atoms, 972 k-points, spin-polarised): from 22 s (3 steps) to 59 s (4 steps) on 16 vCPUs, summing to 6.5 min."]}}